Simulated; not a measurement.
{"formula": "BaAuSn2As", "space_group": "Cmcm", "property": "band gap", "method": {"name": "HSE06, without phonons or spin–orbit coupling, but for the values that name the coupling", "program": "dft", "known_error": "In our tests HSE06 closed several narrow gaps, of up to 0.3 eV, and an optical one of 0.75 eV. A zero can also be false where the real crystal has a lower symmetry."}, "structure": {"cell": {"a": 4.558, "b": 14.913, "c": 8.349}, "sites": [["Ba", "4c", 0, 0.4343, 0.25], ["Au", "4c", 0, 0.7271, 0.25], ["Sn", "8f", 0, 0.1778, 0.0615], ["As", "4a", 0, 0, 0]], "relaxed_in": "r²SCAN+rVV10", "starting_structure": "a calculated one from the Alexandria database"}, "values": {"band_gap_eV": 0.0, "band_gap_with_spin_orbit_eV": 0.0}, "ground_state": {"method": "r²SCAN+rVV10", "program": "dft", "energy_above_hull_meV_per_atom": 101, "band_gap_eV": 0.0, "band_gap_with_spin_orbit_eV": 0.0, "magnetic_order": "none"}, "notes_on_the_results": {"notes": ["When HSE06 is made self-consistent with spin–orbit coupling, there is still no gap."]}, "run_times": {"this_property": ["HSE06 single point with band energies (10 atoms, 48 k-points, bands at 8 k-points): 30 s on 16 vCPUs (AMD EPYC).", "r²SCAN+SOC single point with band energies (10 atoms, 96 k-points, with a search for the band edges over many further k-points): 24 s on 16 vCPUs (AMD EPYC).", "HSE06+SOC single point with band energies (10 atoms, 48 k-points, bands at 2 k-points): 3.5 min on 32 vCPUs (Intel Xeon).", "r²SCAN single point, 2 runs (10 atoms): 9 s (45 k-points) and 59 s (324 k-points) on 4 vCPUs (Intel Xeon).", "r²SCAN single point with band energies (10 atoms, 162 k-points, bands at 166 k-points): 28 s on 16 vCPUs (Intel Xeon).", "Together these used 2.3 vCPU-hours."]}}